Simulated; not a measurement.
{"formula": "VRuSb", "space_group": "F-43m", "property": "point defect", "of": {"defect": "As on Sb's site"}, "method": {"name": "HSE06 supercell at one k-point, with the atoms held where r²SCAN left them after a search in PBEsol, and corrected for its size", "program": "VASP 6.6.1, with our DFT code for the band gap and the permittivities, and pydefect 0.10.1 for the correction"}, "notes": ["An electron that might trap itself beside it wasn't sought. Only the nearest neighbours are listed, so longer bonds may be left out."], "caution": "The crystal's structure or ground state is in some doubt; see the notes after the results.", "structure": {"cell": {"a": 6.007}, "sites": [["V", "4a", 0, 0, 0], ["Ru", "4c", 0.25, 0.25, 0.25], ["Sb", "4b", 0.5, 0.5, 0.5]], "relaxed_in": "r²SCAN", "starting_structure": "a calculated one from the Materials Project"}, "values": {"host_band_gap_eV": 1.16, "stable_charges": [0], "transition_levels": []}, "ground_state": {"method": "r²SCAN", "program": "our DFT code", "energy_above_hull_meV_per_atom": 14, "magnetic_order": "none"}, "notes_on_the_results": {"notes": ["Charges from +2 to −2 were calculated, in a supercell of 48 atoms whose images lie 10.4 Å apart. There, at one mean-value k-point, away from Γ, VASP relaxed 15 defect structures with PBEsol, and then, with r²SCAN, the best at each charge that the defect held. A relaxation stops, often at its first step in the second functional, once it is predicted to gain under 4 meV more in the first or 8 meV in the second, and that gain is counted. One that runs out of steps may have up to 50 meV left. The size correction (after Kumagai and Oba) uses a static permittivity of 49.", "VASP then ran HSE06 on one of the defect's structures and on the perfect cell, with the atoms held. Those are the states that were stable in r²SCAN or might become so, and the hybrid hasn't tested any other charge. The valence-band top is the perfect cell's highest level, moved by r²SCAN's step from its k-point to the true top, and the gap of 1.2 eV is HSE06's by our DFT code. These values leave out spin–orbit coupling, which narrows the ground state's gap by 0.03 eV.", "The defect is neutral at every Fermi level, with no level found in the gap. No positive state was found to be stable in the gap. No negative state was found to be stable in the gap.", "Counting from the valence-band top, the study from r²SCAN's energies, in the same gap, has no level in the gap.", "At a charge of 0, it has 4 Ru at 2.50 Å and 6 V at 2.95 Å, where Sb had 4 Ru at 2.60 Å and 6 V at 3.00 Å.", "The remaining notes are on the crystal's structure and ground state.", "In r²SCAN, a gap as narrow as this crystal's is often half the real one, or less."], "on_the_method": {"known_error": "This sort of defect wasn't checked systematically, but donors' levels deeper than 0.1 eV were 0.3 eV from measured ones on average, and anion vacancies' 0.5 eV."}}, "run_times": {"this_property": ["Our DFT code, r²SCAN single point (3 atoms, 6×6×6 k-mesh): 3 s on 4 vCPUs (AMD EPYC).", "Our DFT code, HSE06 single point with band energies (3 atoms, 7×7×7 k-mesh, bands at 7 k-points): 32 s on 16 vCPUs (AMD EPYC).", "Our DFT code, r²SCAN single point with band energies (3 atoms, 7×7×7 k-mesh, bands at 4 k-points): 3 s on 4 vCPUs (AMD EPYC).", "Our DFT code, r²SCAN DFPT Γ-point phonons, permittivity and Born charges with their ground state (3 atoms, 432 k-points, further k-points of its own for the field's response): 19 s on 4 vCPUs (AMD EPYC).", "pydefect, finite-size charge corrections, 12 runs: 2 to 3 s each on 4 vCPUs (AMD EPYC), summing to 25 s.", "Its runs, timed or not, include those on the perfect crystal, and the semilocal search for the defect's structures."]}}